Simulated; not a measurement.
{"formula": "BaAcNpN4", "space_group": "I4mm", "property": "effective masses", "method": {"name": "r²SCAN without spin–orbit coupling or phonons, as the bare bands' conductivity masses, averaged over each edge's carriers at 300 K", "program": "The DFT code and BoltzTraP2 26.3.1"}, "notes": ["A carrier's mass is the harmonic mean over directions.", "The distance to the next band is the least at one k-point, among the states within 0.1 eV of the edge.", "A density-of-states mass gives the effective density of states at 300 K, and can lie under the conductivity mass where a band isn't parabolic.", "Values are capped at 50 mₑ. A heavier mass is only rough, and the interpolation's noise can make it far too light.", "In reality an actinide's 5f bands are much changed by spin–orbit coupling and by correlation, which are left out, so the figures for any edge that is made of them are only a rough guide.", "Coordinates of k are in the reciprocal axes of the conventional cell.", "The remaining notes are on the crystal's structure and ground state.", "The ground state's two gaps alone don't show whether spin–orbit coupling has inverted the bands.", "With spin–orbit coupling a gap in r²SCAN is usually too narrow, unless the bands are inverted, so it needn't be nearer the real one than the gap without."], "caution": "Some of these results are doubtful; see the notes after them.", "structure": {"cell": {"a": 4.303, "c": 13.275}, "sites": [["Ba", "2a", 0, 0, 0], ["Ac", "2a", 0, 0, 0.2901], ["Np", "2a", 0, 0, 0.6455], ["N", "2a", 0, 0, 0.4938], ["N", "2a", 0, 0, 0.7982], ["N", "4b", 0, 0.5, 0.156]], "relaxed_in": "r²SCAN", "starting_structure": "a calculated one from the Alexandria database"}, "values": {"electron_mass_mₑ": 28, "electron_masses_by_direction_mₑ": {"in the ab plane": 19, "along c": "over 50"}, "electron_density_of_states_mass_mₑ": 16, "effective_density_of_conduction_states_at_300_K_per_cm3": 1.6e+21, "conduction_bottom_at": "zone-boundary point k = (0, 0, 1)", "distance_to_the_next_conduction_band_eV": 0.18, "hole_mass_mₑ": 2.1, "hole_masses_by_direction_mₑ": {"in the ab plane": 2.0, "along c": 2.3}, "hole_density_of_states_mass_mₑ": 5.9, "effective_density_of_valence_states_at_300_K_per_cm3": 3.6e+20, "valence_top_at": "near k = (0.18, 0, 1)", "distance_to_the_next_valence_band_eV": 0.0}, "ground_state": {"method": "r²SCAN", "program": "dft", "energy_above_hull_meV_per_atom": 58, "magnetic_order": "none"}, "notes_on_the_results": {"notes": ["Electrons, whose edge lies at the zone-boundary point k = (0, 0, 1): 19.3 mₑ in the ab plane and 530 along c, with a harmonic mean of 28.4. Their density-of-states mass, with all bands and valleys, is 15.9 mₑ. At the edge's own wavevector, the next band lies 1.09 eV higher. Among the states within 0.1 eV of the edge, that vertical distance falls to about 0.18 eV.", "HSE06 puts the conduction bottom at zone-boundary point k = (0.5, 0.5, 0), so the electrons' masses may differ from these.", "HSE06 puts the valence top at zone-boundary point k = (0.5, 0.5, 0), so the holes' masses may differ from these.", "The remaining notes are on the crystal's structure and ground state.", "At its size, the gap in r²SCAN is typically 20 to 40% too narrow, by our tests, and can be under half the real one."], "on_the_method": {"known_error": "We have no test on bands as narrow as its electrons', whose masses depend strongly on the functional, and whose real carriers often hop as small polarons."}}, "run_times": {"this_property": ["r²SCAN single point with band energies, 5 runs (7 atoms, 200 k-points): from 32 s (bands at 48 k-points) to 76 s (bands at 257 k-points) on 4 vCPUs (Intel Xeon), summing to 4.2 min.", "r²SCAN single point with band energies, 2 runs (7 atoms, 200 k-points, bands at 320 k-points): 9 to 20 s each on 16 vCPUs.", "BoltzTraP2, band interpolation and Boltzmann transport (7 atoms, 7 bands, 562 irreducible k-points): 26 s on 4 vCPUs (AMD EPYC).", "Together these used 26 vCPU-minutes."]}}